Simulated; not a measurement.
{"formula": "BaMg6Au3", "space_group": "P2_1/m", "property": "orbital make-up of the electronic states", "method": {"name": "r²SCAN, with Löwdin's projections of the states", "program": "our DFT code", "known_error": "In our tests on 61 crystals, our DFT code and VASP agreed within 0.05 eV on a centre and 1 point on a share nine times in ten, but another choice of orbitals often changes a share by 10 to 60% of itself, and typically moves a centre by 0.1 eV, or by 0.3 for an early metal's d and 0.7 for a metal's p."}, "notes": ["Our DFT code projects the states on free atoms' orbitals, made orthogonal by Löwdin's method, and our own script averages over energy, so counts and shares are approximate.", "A shell's centre is the mean energy of the middle 80% of its filled states, over all its element's atoms, and its marks are the means around their 10% and 90% points. Its count includes its share of the bonds, so a formally empty shell has one too.", "Energies are from the Fermi level, and states are counted down to −12 eV, or −17 for Ba 5p. A shell may have gaps between its marks, so its centre is a mean and needn't be a level. Weight in a distant band can pull a mark far out, and the centre too.", "Densities of states are of both spins, and are converged to about 5%, except beside narrow peaks and in dips. Those at the Fermi level are averaged over about 0.1 eV, so beside a steep edge they take in its tail.", "The empty d shell of Ba is projected on for the shares, and not for the counts.", "The d shell of Ba is wide enough to take in part of the neighbours' states, so its weight at the Fermi level can be too high.", "These states are calculated without spin–orbit coupling, which would split Au 5d and Ba 5p."], "caution": "Some of these results are doubtful; see the notes after them.", "structure": {"cell": {"a": 9.949, "b": 4.388, "c": 10.858, "beta": 97.44}, "sites": [["Ba", "2e", 0.0761, 0.25, 0.2097], ["Mg", "2e", 0.0921, 0.25, 0.5755], ["Mg", "2e", 0.3748, 0.25, 0.4816], ["Mg", "2e", 0.4446, 0.25, 0.9047], ["Mg", "2e", 0.6217, 0.25, 0.7079], ["Mg", "2e", 0.6756, 0.25, 0.2953], ["Mg", "2e", 0.7393, 0.25, 0.0091], ["Au", "2e", 0.1844, 0.25, 0.8274], ["Au", "2e", 0.4101, 0.25, 0.1506], ["Au", "2e", 0.8038, 0.25, 0.5386]], "relaxed_in": "r²SCAN", "starting_structure": "a calculated one from the Alexandria database"}, "values": {"filled_shells": {"Ba 5p": {"electrons_per_atom": 6.0, "centre_eV": -13.91, "lower_mark_eV": -14.0, "upper_mark_eV": -13.8}, "Au 5d": {"electrons_per_atom": 9.8, "centre_eV": -5.02, "lower_mark_eV": -5.5, "upper_mark_eV": -4.6}}, "states_at_the_fermi_level_per_eV_per_atom": 0.43, "mean_states_per_eV_per_atom_in_ranges_from_the_fermi_level": {"−1.5 to 0 eV": 0.36, "−0.3 to 0 eV": 0.44, "0 to 0.3 eV": 0.46, "0 to 1.5 eV": 0.43}, "shares_at_the_fermi_level_percent": {"Ba 5d": 22, "Au 5d": 3, "the rest": 75}, "states_at_the_fermi_level_per_eV_per_atom_of_its_element": {"Ba 5d": 0.92, "Au 5d": 0.044}}, "ground_state": {"method": "r²SCAN", "program": "our DFT code", "energy_above_hull_meV_per_atom": 58, "magnetic_order": "none"}, "notes_on_the_results": {"notes": ["Within 1.5 eV of the Fermi level the density of states, per eV and atom and averaged over about 0.1 eV, is highest (0.48) at +0.30 eV. Within 1.5 eV of the Fermi level it is lowest (0.25) at −1.40 eV.", "The rest of the states lies in shells that aren't named, such as most elements' outer s, or in no orbital, as between the atoms. At the Fermi level it is so large that the named shells are a poor description. Most metals' empty p shells aren't projected on, so their neighbours' counts and shares take in part of that weight."]}, "run_times": {"this_property": ["Our DFT code, r²SCAN single point with density of states, 2 runs (20 atoms, 128 k-points, 630-point k-mesh for the density of states): 2.3 to 2.9 min each on 16 vCPUs (Intel Xeon).", "Of these, the runs added for the analysis of the shells (methods run: r²SCAN) used 46 vCPU-minutes.", "Of these, the runs added for the analysis of the Fermi level (methods run: r²SCAN) used 37 vCPU-minutes.", "A calculation may also rest on runs that weren't added for it."]}}